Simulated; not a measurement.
{"formula": "MgSe", "space_group": "F-43m", "property": "point defect", "of": {"defect": "As on Se's site"}, "method": {"name": "HSE06 supercell at one k-point, with the atoms held where r²SCAN+rVV10 left them after a search in PBEsol, and corrected for its size", "program": "VASP 6.6.1, with our DFT code for the band gap and the permittivities, and pydefect 0.10.1 for the correction"}, "notes": ["Charges from +3 to −1 were calculated, in a supercell of 54 atoms whose images lie 12.6 Å apart. There, at one mean-value k-point, away from Γ, VASP relaxed 20 defect structures with PBEsol, and then, with r²SCAN+rVV10, the best at each charge that the defect held. A relaxation stops, often at its first step in the second functional, once it is predicted to gain under 4 meV more in the first or 8 meV in the second, and that gain is counted. One that runs out of steps may have up to 50 meV left. The size correction (after Kumagai and Oba) uses a static permittivity of 6.6.", "Only the nearest neighbours are listed, so longer bonds may be left out.", "The remaining notes are on the crystal's structure and ground state.", "The gap in r²SCAN+rVV10 is typically 20 to 30% too narrow, by our tests."], "caution": "Some of these results are doubtful; see the notes after them.", "values": {"host_band_gap_eV": 3.67, "stable_charges": [3, 1, 0, -1], "further_charges_may_be_stable": true, "transition_levels": [{"charges": "+3/+1", "above_valence_band_eV": 0.28, "below_conduction_band_eV": 3.39}, {"charges": "+1/0", "above_valence_band_eV": 0.94, "below_conduction_band_eV": 2.72}, {"charges": "0/-1", "above_valence_band_eV": 1.7, "below_conduction_band_eV": 1.97}]}, "structure": {"cell": {"a": 5.928}, "sites": [["Mg", "4a", 0, 0, 0], ["Se", "4c", 0.25, 0.25, 0.25]], "relaxed_in": "r²SCAN+rVV10", "starting_structure": "a calculated one from the Open Quantum Materials Database"}, "ground_state": {"method": "r²SCAN+rVV10", "program": "our DFT code", "energy_above_hull_meV_per_atom": 24, "magnetic_order": "none"}, "notes_on_the_results": {"notes": ["VASP then ran HSE06 on five of the defect's structures and on the perfect cell, with the atoms held. Those are the states that were stable in r²SCAN or might become so, and the hybrid hasn't tested any other charge. The valence-band top is the perfect cell's highest level, moved by r²SCAN's step from its k-point to the true top, and the gap of 3.7 eV is HSE06's by our DFT code.", "As the Fermi level rises through the gap, the defect's charge goes from +3 to +1, then 0, then −1. (+3/+1) lies 0.28 eV above the valence-band top and 3.39 eV below the conduction-band bottom. It takes more than one electron at once, but there the charge +2 lies 0.09 eV higher, so near that a negative U isn't shown. (+1/0) lies 0.94 eV above the valence-band top and 2.72 eV below the conduction-band bottom. (0/−1) lies 1.70 eV above the valence-band top and 1.97 eV below the conduction-band bottom.", "Counting from the valence-band top, the study from r²SCAN+rVV10's energies, in the same gap, has (+3/+2) at 0.19 eV; (+2/+1) at 0.20 eV; (+1/0) at 0.75 eV; (0/−1) at 1.69 eV.", "At a charge of −1, it has 4 Mg at 2.49 Å, where Se had 4 Mg at 2.57 Å. At a charge of 0, with one unpaired electron and 67% of the atoms' spin on one As, it has 4 Mg at 2.55 to 2.66 Å, where Se had 4 Mg at 2.57 Å. At a charge of +1, it has 1 Se at 2.53 Å and 4 Mg at 2.61 to 2.82 Å, where Se had 4 Mg at 2.57 Å, and lies 0.6 Å off the site, and one Se atom has moved 1.2 Å towards the defect's site. At a charge of +3, it has 2 Se at 2.49 Å and 3 Mg at 2.81 to 2.94 Å, where Se had 4 Mg at 2.57 Å (of which 1 Mg is now 4.67 Å away), and lies 1.7 Å off the site.", "That near the valence-band top, and at so high a charge, (+3/+1) may not lie in the gap at all, given the error of the correction for the cell's size.", "In r²SCAN another spin lay about as low at a charge of +1. The hybrid wasn't run with that spin, so such a charge may be more stable than it seems here.", "HSE06 often makes so wide a gap too narrow, by a few tenths of an eV or, in the widest, by over 2 eV, so levels may lie further from one edge or both than is given, and one just inside the true gap may be missed.", "The remaining notes are on the crystal's structure and ground state.", "The crystal lies 24 meV per atom above another structure of this formula, a measured one (COD 9008673) in space group Fm-3m."], "on_the_method": {"known_error": "Only two deep acceptors' levels were checked, which were 0.06 and 0.13 eV deeper than measured."}}, "run_times": {"this_property": ["Our DFT code, r²SCAN single point, 2 runs (2 atoms): 3 s (9×9×9 k-mesh) and 4 s (6×6×6 k-mesh) on 4 vCPUs (AMD EPYC).", "Our DFT code, r²SCAN single point with band energies, 2 runs (2 atoms, 6×6×6 k-mesh): 3 s (bands at 45 k-points) and 5 s (bands at 2 k-points) on 4 vCPUs (AMD EPYC).", "Our DFT code, HSE06 single point with band energies (2 atoms, 5×5×5 k-mesh, bands at 2 k-points): 7 s on 16 vCPUs (AMD EPYC).", "Our DFT code, r²SCAN single point with band energies (2 atoms, 7×7×7 k-mesh, bands at 4 k-points): 3 s on 4 vCPUs (Intel Xeon 6975P-C).", "Our DFT code, r²SCAN DFPT Γ-point phonons, permittivity and Born charges with their ground state (2 atoms, 6×6×6 k-mesh, further k-points of its own for the field's response): 8 s on 4 vCPUs (Intel Xeon Platinum 8488C).", "pydefect, finite-size charge corrections, 26 runs: 2 to 3 s each on 4 vCPUs, summing to 59 s.", "Its runs, timed or not, include those on the perfect crystal, and the semilocal search for the defect's structures."]}}